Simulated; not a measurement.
{"formula": "K5Ti2S6", "space_group": "C2/c", "property": "electric field gradients and quadrupole couplings", "method": {"name": "r²SCAN+rVV10", "program": "dft", "known_error": "In our tests on 74 crystals, none a known magnet or with a U, 83 quadrupole couplings lay typically 10% from the measured ones, but small ones can be far off, and in four salts with nearly degenerate d orbitals Fe's Mössbauer splittings were mostly 1.6 to 3 times too large."}, "notes": ["The gradients are for atoms at rest. Vzz is the tensor's principal value of largest size. A coupling is the size of eQVzz/h, for the isotope's tabulated quadrupole moment Q (Stone, IAEA, INDC(NDS)-0833, 2021). A site's number counts its element's sites in the structure's order.", "The gradients are those of the magnetic state, whose order, uneven filling of the orbitals or slight distortion can give a site a gradient or an asymmetry that the structure's symmetry forbids. Where it makes a site's atoms differ, the largest is given. An NQR line leaves out the hyperfine field of that order, which would split it.", "The remaining notes are on the crystal's structure and ground state.", "Without a U, the gap in r²SCAN+rVV10 of a compound with moments on an open d shell can be several times too narrow.", "r²SCAN+rVV10 can choose the wrong magnetic order, or give one to a crystal that really has none."], "caution": "Some of these results are doubtful; see the notes after them.", "values": {"sites": {"K1": {"Vzz_1e21_V_per_m2": 1.61, "asymmetry": 0.82, "isotope": "39K", "quadrupole_coupling_size_MHz": 2.35, "highest_NQR_line_MHz": 1.3}, "K2": {"Vzz_1e21_V_per_m2": -1.62, "asymmetry": 0.84, "isotope": "39K", "quadrupole_coupling_size_MHz": 2.36, "highest_NQR_line_MHz": 1.31}, "K3": {"Vzz_1e21_V_per_m2": 2.45, "asymmetry": 0.95, "isotope": "39K", "quadrupole_coupling_size_MHz": 3.57, "highest_NQR_line_MHz": 2.04}, "Ti": {"Vzz_1e21_V_per_m2": -2.35, "asymmetry": 0.39, "Vzz_axis": "at 56° to its shortest bond (to S)", "isotope": "49Ti", "quadrupole_coupling_size_MHz": 14.0, "highest_NQR_line_MHz": 2.96}, "S1": {"Vzz_1e21_V_per_m2": -1.36, "asymmetry": 0.91, "isotope": "33S", "quadrupole_coupling_size_MHz": 2.28, "highest_NQR_line_MHz": 1.29}, "S2": {"Vzz_1e21_V_per_m2": 1.03, "asymmetry": 0.82, "isotope": "33S", "quadrupole_coupling_size_MHz": 1.73, "highest_NQR_line_MHz": 0.956}, "S3": {"Vzz_1e21_V_per_m2": 0.76, "asymmetry": 0.39, "isotope": "33S", "quadrupole_coupling_size_MHz": 1.27, "highest_NQR_line_MHz": 0.651}}}, "structure": {"cell": {"a": 12.422, "b": 7.809, "c": 16.488, "beta": 102.04}, "sites": [["K", "4e", 0, 0.1374, 0.25], ["K", "8f", 0.0547, 0.2392, 0.999], ["K", "8f", 0.1597, 0.393, 0.7268], ["Ti", "8f", 0.227, 0.3675, 0.4283], ["S", "8f", 0.0573, 0.4608, 0.3724], ["S", "8f", 0.1432, 0.038, 0.6391], ["S", "8f", 0.2229, 0.0659, 0.4303]], "relaxed_in": "r²SCAN+rVV10", "starting_structure": "a calculated one from the Alexandria database"}, "ground_state": {"method": "r²SCAN+rVV10", "program": "dft", "energy_above_hull_meV_per_atom": 13, "magnetic_order": "ferromagnetic", "kind_of_order_is_decided_in_this_method": false}, "notes_on_the_results": {"notes": ["Where the asymmetry is near 1, Vzz's sign and axis say little.", "The remaining notes are on the crystal's structure and ground state.", "The magnetic order is undecided, since the lowest states are too close to rank with confidence."]}, "run_times": {"this_property": ["r²SCAN+rVV10 single point with electric field gradients (26 atoms, 50 k-points, spin-polarised): 64 s on 16 vCPUs (Intel Xeon)."]}}